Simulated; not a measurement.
{"formula": "Sr2LaCoMnO7", "space_group": "Cm", "property": "orbital make-up of the electronic states", "method": {"name": "r²SCAN+U (U = 2.3 eV on Co and 1.7 eV on Mn), with Löwdin's projections of the states", "program": "our DFT code", "known_error": "In our tests on eleven compounds of Cr to Ni, VASP's U, which acts on other orbitals than our DFT code's, gave the d states 1 to 9 points more of the valence edge, in one made the lowest empty state another band's, and moved the d states' centre up by up to 0.4 eV and the anion's p down by up to 0.6 in the five where those were compared, while another choice of orbitals often changes a share by 10 to 60% of itself."}, "notes": ["Our DFT code projects the states on free atoms' orbitals, made orthogonal by Löwdin's method, and our own script averages over energy, so counts and shares are approximate.", "A shell's centre is the mean energy of the middle 80% of its filled states, over all its element's atoms, and its marks are the means around their 10% and 90% points. Its count includes its share of the bonds, so a formally empty shell has one too.", "What a shell has below the lowest energy that is counted, as in the 2s bands of N, O and F, is left out, so its count can be short.", "Energies are from the Fermi level, and states are counted down to −12 eV. A shell may have gaps between its marks, so its centre is a mean and needn't be a level. Weight in a distant band can pull a mark far out, and the centre too.", "The U lowers the filled states of the shell that it acts on and raises the empty ones, so these figures depend on its size.", "Densities of states are of both spins, and are converged to about 5%, except beside narrow peaks and in dips. Those at the Fermi level are averaged over about 0.1 eV, so beside a steep edge they take in its tail.", "The rest of the states lies in shells that aren't named, such as most elements' outer s, or in no orbital, as between the atoms. Most metals' empty p shells aren't projected on, so their neighbours' counts and shares take in part of that weight.", "The empty d shell of Sr is projected on for the shares, and not for the counts.", "The d shells of Sr and La are wide enough to take in part of the neighbours' states, so their weight in the filled states and at the Fermi level can be too high.", "The f shell of La is empty in the free atom, so its count is mixed in from other states, and its weight in the filled states and at the Fermi level depends much on the projection.", "The remaining notes are on the crystal's structure and ground state.", "r²SCAN+U can choose the wrong magnetic order, or give one to a crystal that really has none.", "With a U, an order of the d orbitals can distort a crystal far more than it really does."], "caution": "The crystal's structure or ground state is in some doubt; see the notes after the results.", "values": {"filled_shells": {"La 5d": {"electrons_per_atom": 1.2, "centre_eV": -3.23, "lower_mark_eV": -5.3, "upper_mark_eV": -1.7}, "La 4f": {"electrons_per_atom": 0.2, "centre_eV": -2.43, "lower_mark_eV": -4.7, "upper_mark_eV": -1.2}, "Co 3d": {"electrons_per_atom": 7.0, "centre_eV": -3.79, "lower_mark_eV": -6.1, "upper_mark_eV": -0.9}, "Mn 3d": {"electrons_per_atom": 4.8, "centre_eV": -4.43, "lower_mark_eV": -5.9, "upper_mark_eV": -1.4}, "O 2p": {"electrons_per_atom": 5.0, "centre_eV": -2.87, "lower_mark_eV": -5.4, "upper_mark_eV": -1.2}}, "states_at_the_fermi_level_per_eV_per_atom": 0.11, "mean_states_per_eV_per_atom_in_ranges_from_the_fermi_level": {"−1.5 to 0 eV": 0.52, "−0.3 to 0 eV": 0.087, "0 to 0.3 eV": 0.12, "0 to 1.5 eV": 0.086}, "shares_at_the_fermi_level_percent": {"O 2p": 45, "Mn 3d": 28, "Co 3d": 18, "Sr 4d": 1, "La 5d": 1, "the rest": 7}, "states_at_the_fermi_level_per_eV_per_atom_of_its_element": {"Sr 4d": 0.005, "La 5d": 0.009, "La 4f": 0.003, "Co 3d": 0.24, "Mn 3d": 0.37, "O 2p": 0.086}}, "structure": {"cell": {"a": 5.441, "b": 5.433, "c": 10.364, "beta": 105.11}, "sites": [["Sr", "2a", 0, 0, 0], ["Sr", "2a", 0.1777, 0, 0.3601], ["La", "2a", 0.3648, 0, 0.7256], ["Co", "2a", 0.7765, 0, 0.5532], ["Mn", "2a", 0.584, 0, 0.1693], ["O", "2a", 0.4839, 0, 0.9676], ["O", "2a", 0.6781, 0, 0.3582], ["O", "2a", 0.8749, 0, 0.7544], ["O", "4b", 0.0311, 0.2497, 0.5629], ["O", "4b", 0.3334, 0.25, 0.1679]], "relaxed_in": "r²SCAN+U (U = 2.3 eV on Co and 1.7 eV on Mn)", "starting_structure": "a calculated one from the Alexandria database"}, "ground_state": {"method": "r²SCAN+U", "program": "our DFT code", "energy_above_hull_meV_per_atom": 31, "magnetic_order": "ferromagnetic", "kind_of_order_is_decided_in_this_method": false}, "notes_on_the_results": {"notes": ["Within 1.5 eV of the Fermi level the density of states, per eV and atom and averaged over about 0.1 eV, is highest (1.12) at the lower end of that range. Within 1.5 eV of the Fermi level it is lowest (0.057) at +0.65 eV.", "The remaining notes are on the crystal's structure and ground state.", "The crystal's structure is within 0.1 Å of space group I4mm.", "The crystal's relaxation began in space group I4mm with 12 atoms in the primitive cell, and didn't keep that symmetry.", "The magnetic order is undecided, since the lowest states are too close to rank with confidence.", "The electrons with a U may settle in several states, and this is the lowest that a search found in this cell.", "The crystal comes out as a metal with its U, which suits insulators: a U favours moments, and an order of charges or orbitals that would open a gap can be missed."]}, "run_times": {"this_property": ["Our DFT code, r²SCAN+U single point with density of states, 2 runs (12 atoms, 400 k-points, 2,023-point k-mesh for the density of states, spin-polarised): 3.0 to 3.3 min each on 16 vCPUs (AMD EPYC).", "Of these, the runs added for the analysis of the shells (methods run: r²SCAN+U) used 48 vCPU-minutes.", "Of these, the runs added for the analysis of the Fermi level (methods run: r²SCAN+U) used 53 vCPU-minutes.", "A calculation may also rest on runs that weren't added for it."]}}